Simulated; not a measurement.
{"formula": "Fe5Sb2", "space_group": "Ibam", "property": "magnetocrystalline anisotropy and orbital moments", "method": {"name": "r²SCAN with spin–orbit coupling, in the projected form, by second variation, summed by tetrahedra, without the spins' canting", "program": "dft", "known_error": "On 20 ferromagnetic metals in our tests, given their measured structures and orders, it had the measured easy direction for 16 and the anisotropy constant within a factor of two for 10, but another order can reverse its sign. r²SCAN has no unique form for spins that can tilt. On 60 random magnets with small cells, in the DFT code but with smearing, older PAW data and coarser k-meshes, the spin–orbit part in its multicollinear form, which we trust less, differed from the projected form's by a median of 21%, and had the other sign for 6."}, "notes": ["The anisotropy is for 0 K, and includes the dipolar energy. We haven't tested the orbital moments against measurements.", "An element's sites are numbered as they come in the structure.", "The remaining notes are on the crystal's structure and ground state.", "r²SCAN puts the magnetic metals Cr, Fe and Co too low in energy beside many of their compounds, so one that has been made can seem unstable, most of all where that element is among its competing phases.", "r²SCAN can give a metal moments that are too large, or that the real one lacks, and can choose the wrong order."], "caution": "Some of these results are doubtful; see the notes after them.", "values": {"anisotropy_constant_MJ_per_m3": 0.0046, "anisotropy_energy_meV_per_magnetic_atom": 0.0006, "hard_axis": "b", "direction_is_clear_of_the_k_point_error": false, "spin_magnetisation_T": 1.48, "orbital_moments_μB": {"spins along c": {"Fe1": 0.069, "Fe2": 0.064, "Fe3": 0.057, "Sb": 0.007}, "spins along a": {"Fe1": 0.074, "Fe2": 0.071, "Fe3": 0.06, "Sb": 0.008}}}, "structure": {"cell": {"a": 6.139, "b": 12.064, "c": 5.618}, "sites": [["Fe", "4a", 0, 0, 0.25], ["Fe", "8g", 0, 0.2372, 0.25], ["Fe", "8j", 0.2509, 0.3706, 0], ["Sb", "8j", 0.2102, 0.6109, 0]], "relaxed_in": "r²SCAN", "starting_structure": "a calculated one from the Open Quantum Materials Database"}, "ground_state": {"method": "r²SCAN", "program": "dft", "energy_above_hull_meV_per_atom": 86, "magnetic_order": "ferromagnetic"}, "notes_on_the_results": {"notes": ["Spin–orbit coupling is added to the collinear state by second variation. In r²SCAN the spin moments within atomic spheres are Fe1 2.64, Fe2 2.65, Fe3 2.81 μB.", "The easiest direction comes out as c. Spins along a cost 0.0006 meV per magnetic atom more, and along b, the hardest, 0.0225. The barrier between the first two is K = 0.0046 MJ/m³, to within about 0.0185 from the k-points and how they are summed. K is too near its error, so which direction is easier isn't settled.", "In meV per magnetic atom, the energy along a less that along c is made of −0.0079 from spin–orbit coupling in second variation with smearing, +0.0009 from removing the smearing and +0.0075 from the dipolar fields between the atoms (without a sample's shape). Half the change in each element's spin–orbit energy is Fe −0.0485, Sb +0.0390. That splits what two elements cause together equally between them, and would add up to the first part if second order were exact.", "Orbital moments are means over a site's atoms, projected on orthogonalised (Löwdin) atomic orbitals, in second variation, and positive where parallel to the atom's spin.", "The anisotropy field 2|K|/M would be 0.0078 T and the hardness 0.05, but no field, magnetic hardness or energy product is given as a value, since K's sign isn't settled.", "The elements' parts nearly cancel, so second variation may be far off a self-consistent result.", "The dipolar part is summed over the spin density of the run without spin–orbit coupling. It leaves out each atom's field on itself, taking an atom to be all the points that lie nearest to it. With touching spheres as the atoms, it would be +0.0072 meV per magnetic atom, in place of +0.0075.", "In its projected form, r²SCAN sees the spin density only along the direction that is being tested, so a tilt of the spins away from that direction has no exchange field. Symmetry lets the spins cant when they lie along some of these directions. The projected form leaves out the energy of that canting, which can exceed the whole anisotropy, and reverse its sign.", "The finest k-mesh has 6,561 points. The directions' energies are summed on it by tetrahedra, which have no smearing but converge more slowly with the k-mesh. The density, the spin and orbital moments and the elements' shares have a Gaussian smearing of 0.1 eV. The PAW data and the cutoff, of 561 eV, are the defaults of the DFT code."]}, "run_times": {"this_property": ["r²SCAN single point (14 atoms, 243 k-points, spin-polarised): 33 s on 8 vCPUs (Intel Xeon).", "NumPy and SciPy, dipolar sum over the spin density: 7 s on 8 vCPUs (Intel Xeon).", "r²SCAN single point with force-theorem magnetic anisotropy, continued from the converged state, 2 runs (14 atoms, 243 k-points, spin-polarised): 5.6 min (1,944-point k-mesh for the non-self-consistent bands) and 13 min (6,561-point k-mesh for the non-self-consistent bands) on 8 vCPUs (Intel Xeon).", "Together these used 2.6 vCPU-hours."]}}